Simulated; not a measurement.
{"material": "amorphous Ti₀.₆Al₀.₄O₁.₈ on GaN", "family": "amorphous insulators on GaN and silicon carbide", "design": {"channel": "GaN", "host": "Ti", "guest": "Al", "share": 0.4, "nitrogen": 0}, "what": "one periodic stack of amorphous Ti₀.₆Al₀.₄O₁.₈ and GaN(0001), with two interfaces", "formula": "Al16Ga120Ti24H18N120O81", "method": "Quenched from the melt with the learned potential PET-MAD, and partly relaxed in r²SCAN with the channel's inner planes held. The barriers use this stack's line-up, HSE06 edges for the channel, and dielectric-dependent PBE0 edges for the vibrating glass. The channel is two mirrored halves, whose backs are capped with hydrogen and face each other across a gap.", "check_against_measurements": {"summary": "Barriers for holes were compared with 18 photoemission values from three groups, mostly of simple oxides on GaN. A change of insulator within one group's values was 0.63 eV off, against 1.03 eV for predicting no change, but among the metal oxides alone it was hardly better than predicting no change. Barriers for electrons failed the same check (1.6 eV off, no better than no change), and oxynitrides, the interface's own dipole and the other properties are unchecked.", "properties": {"barrier for holes": {"bar": "missed, with an error in a change of 0.63 eV, where 0.5 was allowed and predicting no change gives 1.03", "least_change_taken_as_resolved": "0.65 eV"}}, "failed": {"barrier for electrons": "an error in a change of 1.63 eV, against a bar of 0.50 and 1.60 for predicting no change"}}, "known_limit": "Against 12 measured cases on GaN and SiC, ten of this method's conduction edges were within about 0.8 eV, as often high as low. MgO's was about 3 eV too low, and that of an oxide of Al and Ti 1.5 eV too high. So a change in the barrier for electrons between insulators was no better than predicting none.", "caveats": ["By our own rule, a cell is partly crystallised if its cations' strongest Bragg peak is over half a perfect crystal's. Glassy ones have 0.15 to 0.4 of it, and some lie between.", "The hybrid's gaps of these glasses can miss those of real films by about 2 eV either way. Silica's is 9.9 eV against a measured 8.9 (Afanas'ev and Stesmans, 2000), and MgO's barriers on GaN are 2.3 eV for holes and 0.1 for electrons, against a measured 1.2 and 2.8 (Supardan and colleagues, 2019)."], "why_null": "On GaN, this method put the conduction edge about 3 eV too low for MgO, and 1.5 eV too high for an oxide of Al and Ti, so it gives no barrier for electrons for insulators like those.", "against_photoemission": "This very pair wasn't compared. In the check's Al₀.₆₄Ti₀.₃₆O₁.₆₈ on GaN, the insulator's conduction edge over the channel's valence edge is 1.55 eV above one group's measured value, and the barrier for holes is 0.66 eV above one group's measured value. This design may miss by another amount.", "quench_ps": 13.8, "partly_crystallised": false, "strongest_bragg_peak_of_the_cations": 0.223, "barriers_ev": {"electrons": null, "holes": 0.632}, "r2scan_gap_at_one_k_point_ev": 2.158, "largest_force_left_ev_angstrom": 0.093, "structure_from_learned_potential": {"lattice_angstrom": [[9.567, 5.524, 0.0], [-9.567, 5.524, 0.0], [0.0, 0.0, 45.575]], "sites_fractional": [["Ga", 0.9997, 0.4982, 0.6148], ["Ga", 0.1581, 0.8274, 0.6172], ["Ga", 0.9956, 0.9984, 0.6133], ["Ga", 0.1693, 0.3356, 0.6159], ["Ga", 0.3269, 0.6635, 0.6116], ["Ga", 0.3319, 0.1686, 0.6163], ["Ga", 0.5003, 0.4996, 0.6124], ["Ga", 0.6591, 0.8289, 0.6168], ["Ga", 0.5042, 0.0029, 0.6146], ["Ga", 0.6615, 0.3311, 0.6154], ["Ga", 0.8279, 0.6647, 0.6153], ["Ga", 0.8326, 0.1715, 0.6168], ["N", 0.1612, 0.6676, 0.6], ["N", 0.3297, 0.9972, 0.6044], ["N", 0.1637, 0.1656, 0.6016], ["N", 0.3331, 0.4998, 0.6001], ["N", 0.4987, 0.8326, 0.6009], ["N", 0.4975, 0.3312, 0.6002], ["N", 0.6653, 0.6697, 0.6008], ["N", 0.825, 0.9988, 0.6034], ["N", 0.6674, 0.1687, 0.6006], ["N", 0.8303, 0.4984, 0.6026], ["N", 0.9965, 0.8302, 0.6011], ["N", 0.0014, 0.3314, 0.6014], ["Ga", 0.1653, 0.6672, 0.5579], ["Ga", 0.3324, 0.9993, 0.5596], ["Ga", 0.1669, 0.1672, 0.5587], ["Ga", 0.3329, 0.4993, 0.5577], ["Ga", 0.5008, 0.8336, 0.5583], ["Ga", 0.4998, 0.3324, 0.5581], ["Ga", 0.667, 0.6679, 0.5582], ["Ga", 0.8314, 0.0, 0.5593], ["Ga", 0.6674, 0.1673, 0.5584], ["Ga", 0.8329, 0.4996, 0.559], ["Ga", 0.0, 0.8324, 0.5585], ["Ga", 0.0004, 0.3328, 0.5588], ["N", 0.0, 0.5, 0.5446], ["N", 0.1667, 0.8333, 0.5446], ["N", 0.0, 0.0, 0.5446], ["N", 0.1667, 0.3333, 0.5446], ["N", 0.3333, 0.6667, 0.5446], ["N", 0.3333, 0.1667, 0.5446], ["N", 0.5, 0.5, 0.5446], ["N", 0.6667, 0.8333, 0.5446], ["N", 0.5, 0.0, 0.5446], ["N", 0.6667, 0.3333, 0.5446], ["N", 0.8333, 0.6667, 0.5446], ["N", 0.8333, 0.1667, 0.5446], ["Ga", 0.0, 0.5, 0.5017], ["Ga", 0.1667, 0.8333, 0.5017], ["Ga", 0.0, 0.0, 0.5017], ["Ga", 0.1667, 0.3333, 0.5017], ["Ga", 0.3333, 0.6667, 0.5017], ["Ga", 0.3333, 0.1667, 0.5017], ["Ga", 0.5, 0.5, 0.5017], ["Ga", 0.6667, 0.8333, 0.5017], ["Ga", 0.5, 0.0, 0.5017], ["Ga", 0.6667, 0.3333, 0.5017], ["Ga", 0.8333, 0.6667, 0.5017], ["Ga", 0.8333, 0.1667, 0.5017], ["N", 0.1667, 0.6667, 0.4876], ["N", 0.3333, 1.0, 0.4876], ["N", 0.1667, 0.1667, 0.4876], ["N", 0.3333, 0.5, 0.4876], ["N", 0.5, 0.8333, 0.4876], ["N", 0.5, 0.3333, 0.4876], ["N", 0.6667, 0.6667, 0.4876], ["N", 0.8333, 1.0, 0.4876], ["N", 0.6667, 0.1667, 0.4876], ["N", 0.8333, 0.5, 0.4876], ["N", 0.0, 0.8333, 0.4876], ["N", 1.0, 0.3333, 0.4876], ["Ga", 0.1667, 0.6667, 0.4447], ["Ga", 0.3333, 1.0, 0.4447], ["Ga", 0.1667, 0.1667, 0.4447], ["Ga", 0.3333, 0.5, 0.4447], ["Ga", 0.5, 0.8333, 0.4447], ["Ga", 0.5, 0.3333, 0.4447], ["Ga", 0.6667, 0.6667, 0.4447], ["Ga", 0.8333, 1.0, 0.4447], ["Ga", 0.6667, 0.1667, 0.4447], ["Ga", 0.8333, 0.5, 0.4447], ["Ga", 0.0, 0.8333, 0.4447], ["Ga", 1.0, 0.3333, 0.4447], ["N", 0.0, 0.5, 0.4306], ["N", 0.1667, 0.8333, 0.4306], ["N", 0.0, 0.0, 0.4306], ["N", 0.1667, 0.3333, 0.4306], ["N", 0.3333, 0.6667, 0.4306], ["N", 0.3333, 0.1667, 0.4306], ["N", 0.5, 0.5, 0.4306], ["N", 0.6667, 0.8333, 0.4306], ["N", 0.5, 0.0, 0.4306], ["N", 0.6667, 0.3333, 0.4306], ["N", 0.8333, 0.6667, 0.4306], ["N", 0.8333, 0.1667, 0.4306], ["Ga", 0.0, 0.5, 0.3877], ["Ga", 0.1667, 0.8333, 0.3877], ["Ga", 0.0, 0.0, 0.3877], ["Ga", 0.1667, 0.3333, 0.3877], ["Ga", 0.3333, 0.6667, 0.3877], ["Ga", 0.3333, 0.1667, 0.3877], ["Ga", 0.5, 0.5, 0.3877], ["Ga", 0.6667, 0.8333, 0.3877], ["Ga", 0.5, 0.0, 0.3877], ["Ga", 0.6667, 0.3333, 0.3877], ["Ga", 0.8333, 0.6667, 0.3877], ["Ga", 0.8333, 0.1667, 0.3877], ["N", 0.1667, 0.6667, 0.3736], ["N", 0.3333, 1.0, 0.3736], ["N", 0.1667, 0.1667, 0.3736], ["N", 0.3333, 0.5, 0.3736], ["N", 0.5, 0.8333, 0.3736], ["N", 0.5, 0.3333, 0.3736], ["N", 0.6667, 0.6667, 0.3736], ["N", 0.8333, 1.0, 0.3736], ["N", 0.6667, 0.1667, 0.3736], ["N", 0.8333, 0.5, 0.3736], ["N", 0.0, 0.8333, 0.3736], ["N", 1.0, 0.3333, 0.3736], ["H", 0.3333, 1.0, 0.3513], ["H", 0.1667, 0.1667, 0.3513], ["H", 0.3333, 0.5, 0.3513], ["H", 0.5, 0.8333, 0.3513], ["H", 0.6667, 0.6667, 0.3513], ["H", 0.6667, 0.1667, 0.3513], ["H", 0.8333, 0.5, 0.3513], ["H", 0.0, 0.8333, 0.3513], ["H", 1.0, 0.3333, 0.3513], ["Ga", 0.9957, 0.5062, 0.0004], ["Ga", 0.1695, 0.8387, 0.9996], ["Ga", 0.0016, 0.0028, 0.9986], ["Ga", 0.1664, 0.3318, 0.0015], ["Ga", 0.3262, 0.6653, 0.0009], ["Ga", 0.3311, 0.1686, 0.9997], ["Ga", 0.4979, 0.5036, 0.0013], ["Ga", 0.667, 0.838, 0.0017], ["Ga", 0.5009, 0.0029, 0.0023], ["Ga", 0.666, 0.3346, 0.9995], ["Ga", 0.8293, 0.6681, 0.0019], ["Ga", 0.8287, 0.1659, 0.9978], ["N", 0.164, 0.6702, 0.0147], ["N", 0.3338, 0.0027, 0.0147], ["N", 0.1654, 0.1666, 0.0152], ["N", 0.3301, 0.5016, 0.0151], ["N", 0.4957, 0.8317, 0.014], ["N", 0.4983, 0.3361, 0.0134], ["N", 0.6641, 0.6704, 0.0153], ["N", 0.8354, 0.0034, 0.0138], ["N", 0.6668, 0.1685, 0.0146], ["N", 0.8308, 0.5027, 0.0155], ["N", 0.0005, 0.8351, 0.0129], ["N", 0.9974, 0.3359, 0.0117], ["Ga", 0.1662, 0.6673, 0.0572], ["Ga", 0.3331, 0.0004, 0.0572], ["Ga", 0.1667, 0.1662, 0.0572], ["Ga", 0.3331, 0.5002, 0.0575], ["Ga", 0.4993, 0.8328, 0.0572], ["Ga", 0.5, 0.3333, 0.0565], ["Ga", 0.6664, 0.667, 0.0576], ["Ga", 0.8346, 0.0012, 0.0566], ["Ga", 0.6675, 0.1675, 0.057], ["Ga", 0.8329, 0.5, 0.0574], ["Ga", 0.0006, 0.8341, 0.0565], ["Ga", 0.9992, 0.3334, 0.0561], ["N", 0.0, 0.5, 0.071], ["N", 0.1667, 0.8333, 0.071], ["N", 0.0, 0.0, 0.071], ["N", 0.1667, 0.3333, 0.071], ["N", 0.3333, 0.6667, 0.071], ["N", 0.3333, 0.1667, 0.071], ["N", 0.5, 0.5, 0.071], ["N", 0.6667, 0.8333, 0.071], ["N", 0.5, 0.0, 0.071], ["N", 0.6667, 0.3333, 0.071], ["N", 0.8333, 0.6667, 0.071], ["N", 0.8333, 0.1667, 0.071], ["Ga", 0.0, 0.5, 0.114], ["Ga", 0.1667, 0.8333, 0.114], ["Ga", 0.0, 0.0, 0.114], ["Ga", 0.1667, 0.3333, 0.114], ["Ga", 0.3333, 0.6667, 0.114], ["Ga", 0.3333, 0.1667, 0.114], ["Ga", 0.5, 0.5, 0.114], ["Ga", 0.6667, 0.8333, 0.114], ["Ga", 0.5, 0.0, 0.114], ["Ga", 0.6667, 0.3333, 0.114], ["Ga", 0.8333, 0.6667, 0.114], ["Ga", 0.8333, 0.1667, 0.114], ["N", 0.1667, 0.6667, 0.128], ["N", 0.3333, 1.0, 0.128], ["N", 0.1667, 0.1667, 0.128], ["N", 0.3333, 0.5, 0.128], ["N", 0.5, 0.8333, 0.128], ["N", 0.5, 0.3333, 0.128], ["N", 0.6667, 0.6667, 0.128], ["N", 0.8333, 1.0, 0.128], ["N", 0.6667, 0.1667, 0.128], ["N", 0.8333, 0.5, 0.128], ["N", 0.0, 0.8333, 0.128], ["N", 1.0, 0.3333, 0.128], ["Ga", 0.1667, 0.6667, 0.171], ["Ga", 0.3333, 1.0, 0.171], ["Ga", 0.1667, 0.1667, 0.171], ["Ga", 0.3333, 0.5, 0.171], ["Ga", 0.5, 0.8333, 0.171], ["Ga", 0.5, 0.3333, 0.171], ["Ga", 0.6667, 0.6667, 0.171], ["Ga", 0.8333, 1.0, 0.171], ["Ga", 0.6667, 0.1667, 0.171], ["Ga", 0.8333, 0.5, 0.171], ["Ga", 0.0, 0.8333, 0.171], ["Ga", 1.0, 0.3333, 0.171], ["N", 0.0, 0.5, 0.185], ["N", 0.1667, 0.8333, 0.185], ["N", 0.0, 0.0, 0.185], ["N", 0.1667, 0.3333, 0.185], ["N", 0.3333, 0.6667, 0.185], ["N", 0.3333, 0.1667, 0.185], ["N", 0.5, 0.5, 0.185], ["N", 0.6667, 0.8333, 0.185], ["N", 0.5, 0.0, 0.185], ["N", 0.6667, 0.3333, 0.185], ["N", 0.8333, 0.6667, 0.185], ["N", 0.8333, 0.1667, 0.185], ["Ga", 0.0, 0.5, 0.2279], ["Ga", 0.1667, 0.8333, 0.2279], ["Ga", 0.0, 0.0, 0.2279], ["Ga", 0.1667, 0.3333, 0.2279], ["Ga", 0.3333, 0.6667, 0.2279], ["Ga", 0.3333, 0.1667, 0.2279], ["Ga", 0.5, 0.5, 0.2279], ["Ga", 0.6667, 0.8333, 0.2279], ["Ga", 0.5, 0.0, 0.2279], ["Ga", 0.6667, 0.3333, 0.2279], ["Ga", 0.8333, 0.6667, 0.2279], ["Ga", 0.8333, 0.1667, 0.2279], ["N", 0.1667, 0.6667, 0.242], ["N", 0.3333, 1.0, 0.242], ["N", 0.1667, 0.1667, 0.242], ["N", 0.3333, 0.5, 0.242], ["N", 0.5, 0.8333, 0.242], ["N", 0.5, 0.3333, 0.242], ["N", 0.6667, 0.6667, 0.242], ["N", 0.8333, 1.0, 0.242], ["N", 0.6667, 0.1667, 0.242], ["N", 0.8333, 0.5, 0.242], ["N", 0.0, 0.8333, 0.242], ["N", 1.0, 0.3333, 0.242], ["H", 0.3333, 1.0, 0.2644], ["H", 0.1667, 0.1667, 0.2644], ["H", 0.3333, 0.5, 0.2644], ["H", 0.5, 0.8333, 0.2644], ["H", 0.6667, 0.6667, 0.2644], ["H", 0.6667, 0.1667, 0.2644], ["H", 0.8333, 0.5, 0.2644], ["H", 0.0, 0.8333, 0.2644], ["H", 1.0, 0.3333, 0.2644], ["O", 0.1046, 0.5457, 0.7037], ["O", 0.548, 0.9401, 0.8619], ["O", 0.8362, 0.2001, 0.85], ["Ti", 0.7858, 0.6934, 0.8242], ["O", 0.1365, 0.3703, 0.8629], ["O", 0.7176, 0.0719, 0.9062], ["Ti", 0.3527, 0.3546, 0.6738], ["Al", 0.8735, 0.205, 0.9241], ["O", 0.5006, 0.5282, 0.7053], ["Ti", 0.9792, 0.356, 0.684], ["Ti", 0.1828, 0.8595, 0.7751], ["O", 0.9925, 0.5631, 0.9611], ["Al", 0.6578, 0.6804, 0.946], ["Al", 0.4665, 0.8286, 0.6688], ["O", 0.2729, 0.621, 0.9604], ["O", 0.6594, 0.9886, 0.7949], ["O", 0.9502, 0.5391, 0.8531], ["Al", 0.463, 0.5738, 0.8022], ["Ti", 0.912, 0.8683, 0.7393], ["Ti", 0.37, 0.4286, 0.7413], ["O", 0.6307, 0.2946, 0.655], ["O", 0.0902, 0.8524, 0.8621], ["O", 0.8091, 0.7574, 0.7044], ["Al", 0.3555, 0.0145, 0.9455], ["O", 0.3439, 0.0885, 0.8527], ["Ti", 0.9651, 0.5196, 0.8065], ["O", 0.2996, 0.7762, 0.859], ["O", 0.9952, 0.0675, 0.7487], ["O", 0.6025, 0.7813, 0.6616], ["O", 0.4573, 0.6262, 0.866], ["O", 0.84, 0.2147, 0.6566], ["Ti", 0.7427, 0.1652, 0.8123], ["O", 0.2154, 0.8451, 0.9588], ["Al", 0.0991, 0.148, 0.7172], ["O", 0.6697, 0.3747, 0.7457], ["O", 0.5292, 0.0996, 0.7051], ["O", 0.4109, 0.0632, 0.9097], ["O", 0.2705, 0.5086, 0.7427], ["O", 0.2626, 0.2813, 0.7685], ["O", 0.0381, 0.5072, 0.6537], ["O", 0.4779, 0.8212, 0.9154], ["O", 0.3368, 0.206, 0.6557], ["O", 0.7877, 0.6486, 0.9619], ["O", 0.212, 0.3342, 0.9619], ["O", 0.6633, 0.8363, 0.9603], ["Ti", 0.4104, 0.9697, 0.8395], ["Ti", 0.3938, 0.9414, 0.7271], ["Al", 0.0215, 0.2661, 0.8343], ["O", 0.767, 0.3206, 0.7912], ["O", 0.9153, 0.154, 0.8023], ["O", 0.0929, 0.6997, 0.8042], ["Ti", 0.8337, 0.0443, 0.7702], ["O", 0.7381, 0.6113, 0.8589], ["Al", 0.1738, 0.6678, 0.6738], ["O", 0.2543, 0.1844, 0.9024], ["O", 0.2136, 0.3662, 0.6556], ["O", 0.8973, 0.3596, 0.9089], ["O", 0.0184, 0.1883, 0.918], ["O", 0.8046, 0.6769, 0.6555], ["O", 0.5173, 0.5029, 0.77], ["O", 0.5191, 0.4999, 0.6527], ["Al", 0.594, 0.5829, 0.8795], ["Ti", 0.3088, 0.4304, 0.8732], ["O", 0.6457, 0.6861, 0.9097], ["O", 0.4067, 0.6838, 0.7917], ["Ti", 0.4129, 0.1962, 0.8863], ["O", 0.7902, 0.5558, 0.8], ["O", 0.798, 0.1328, 0.9585], ["O", 0.3382, 0.8131, 0.6945], ["O", 0.7677, 0.8567, 0.7597], ["Al", 0.4856, 0.8565, 0.7839], ["O", 0.0343, 0.0217, 0.9593], ["Ti", 0.2966, 0.2425, 0.8041], ["O", 0.1271, 0.1696, 0.8326], ["Ti", 0.8179, 0.4256, 0.8845], ["O", 0.6429, 0.2639, 0.8806], ["O", 0.1958, 0.0156, 0.802], ["O", 0.4787, 0.2743, 0.7992], ["Ti", 0.8132, 0.3335, 0.7478], ["O", 0.0397, 0.4168, 0.8142], ["O", 0.299, 0.4806, 0.9099], ["Al", 0.3258, 0.5023, 0.9466], ["O", 0.3756, 0.913, 0.8023], ["O", 0.2272, 0.7522, 0.7499], ["O", 0.631, 0.6845, 0.815], ["O", 0.0556, 0.9716, 0.706], ["O", 0.5885, 0.1299, 0.8329], ["Ti", 0.6405, 0.6475, 0.6799], ["O", 0.4992, 0.9991, 0.9609], ["Ti", 0.6112, 0.9515, 0.9373], ["Ti", 0.1471, 0.1691, 0.9362], ["O", 0.1273, 0.6774, 0.9064], ["O", 0.026, 0.245, 0.7023], ["O", 0.0058, 0.807, 0.7598], ["O", 0.2981, 0.0025, 0.7494], ["O", 0.3204, 0.6913, 0.6508], ["O", 0.7977, 0.1617, 0.7492], ["Ti", 0.0947, 0.9865, 0.8349], ["O", 0.4928, 0.5487, 0.9616], ["O", 0.2792, 0.2774, 0.7117], ["O", 0.9194, 0.8829, 0.8233], ["O", 0.4711, 0.3968, 0.8792], ["O", 0.1088, 0.7873, 0.6592], ["Ti", 0.6613, 0.185, 0.6779], ["O", 0.3558, 0.4163, 0.8222], ["O", 0.508, 0.9089, 0.7472], ["O", 0.322, 0.1407, 0.9602], ["O", 0.9847, 0.482, 0.7588], ["O", 0.6996, 0.3554, 0.9611], ["O", 0.553, 0.9996, 0.6538], ["Al", 0.1569, 0.6747, 0.9436], ["Ti", 0.9722, 0.8395, 0.6755], ["Al", 0.4445, 0.773, 0.8776], ["O", 0.8003, 0.5355, 0.9098], ["Al", 0.1535, 0.5751, 0.7413], ["O", 0.8186, 0.3241, 0.704], ["Ti", 0.627, 0.4131, 0.7812], ["Al", 0.6733, 0.1195, 0.8712], ["O", 0.9763, 0.9668, 0.6528], ["Ti", 0.1103, 0.7051, 0.8683], ["Al", 0.8197, 0.514, 0.9467]]}, "structure_after_r2scan": {"lattice_angstrom": [[9.567, 5.524, 0.0], [-9.567, 5.524, 0.0], [0.0, 0.0, 45.575]], "sites_fractional": [["Ga", 0.0011, 0.4971, 0.6151], ["Ga", 0.1597, 0.8259, 0.6174], ["Ga", 0.997, 0.9973, 0.6137], ["Ga", 0.1708, 0.3349, 0.6162], ["Ga", 0.3288, 0.663, 0.6115], ["Ga", 0.3335, 0.1678, 0.6163], ["Ga", 0.502, 0.4993, 0.6128], ["Ga", 0.6608, 0.8282, 0.6174], ["Ga", 0.5062, 0.0019, 0.6148], ["Ga", 0.6628, 0.3299, 0.6162], ["Ga", 0.8295, 0.6637, 0.6154], ["Ga", 0.8342, 0.1703, 0.6169], ["N", 0.1625, 0.6663, 0.6001], ["N", 0.3314, 0.9965, 0.6043], ["N", 0.165, 0.165, 0.6018], ["N", 0.3346, 0.4989, 0.6002], ["N", 0.5006, 0.832, 0.6008], ["N", 0.4995, 0.3309, 0.6004], ["N", 0.6669, 0.6694, 0.6009], ["N", 0.8269, 0.9978, 0.6034], ["N", 0.669, 0.1683, 0.6008], ["N", 0.8316, 0.4971, 0.6027], ["N", 0.9983, 0.8295, 0.6011], ["N", 0.003, 0.331, 0.6015], ["Ga", 0.1653, 0.6671, 0.5581], ["Ga", 0.3326, 0.9992, 0.5598], ["Ga", 0.1669, 0.1672, 0.5589], ["Ga", 0.3331, 0.4992, 0.5579], ["Ga", 0.5012, 0.8337, 0.5583], ["Ga", 0.5002, 0.3325, 0.5583], ["Ga", 0.6671, 0.668, 0.5584], ["Ga", 0.8314, 0.9998, 0.5595], ["Ga", 0.6675, 0.1674, 0.5586], ["Ga", 0.8329, 0.4993, 0.5593], ["Ga", 0.0002, 0.8323, 0.5586], ["Ga", 0.0006, 0.3328, 0.5589], ["N", 0.0, 0.5, 0.5446], ["N", 0.1667, 0.8333, 0.5446], ["N", 0.0, 0.0, 0.5446], ["N", 0.1667, 0.3333, 0.5446], ["N", 0.3333, 0.6667, 0.5446], ["N", 0.3333, 0.1667, 0.5446], ["N", 0.5, 0.5, 0.5446], ["N", 0.6667, 0.8333, 0.5446], ["N", 0.5, 0.0, 0.5446], ["N", 0.6667, 0.3333, 0.5446], ["N", 0.8333, 0.6667, 0.5446], ["N", 0.8333, 0.1667, 0.5446], ["Ga", 0.0, 0.5, 0.5017], ["Ga", 0.1667, 0.8333, 0.5017], ["Ga", 0.0, 0.0, 0.5017], ["Ga", 0.1667, 0.3333, 0.5017], ["Ga", 0.3333, 0.6667, 0.5017], ["Ga", 0.3333, 0.1667, 0.5017], ["Ga", 0.5, 0.5, 0.5017], ["Ga", 0.6667, 0.8333, 0.5017], ["Ga", 0.5, 0.0, 0.5017], ["Ga", 0.6667, 0.3333, 0.5017], ["Ga", 0.8333, 0.6667, 0.5017], ["Ga", 0.8333, 0.1667, 0.5017], ["N", 0.1667, 0.6667, 0.4876], ["N", 0.3333, 1.0, 0.4876], ["N", 0.1667, 0.1667, 0.4876], ["N", 0.3333, 0.5, 0.4876], ["N", 0.5, 0.8333, 0.4876], ["N", 0.5, 0.3333, 0.4876], ["N", 0.6667, 0.6667, 0.4876], ["N", 0.8333, 1.0, 0.4876], ["N", 0.6667, 0.1667, 0.4876], ["N", 0.8333, 0.5, 0.4876], ["N", 0.0, 0.8333, 0.4876], ["N", 1.0, 0.3333, 0.4876], ["Ga", 0.1667, 0.6667, 0.4447], ["Ga", 0.3333, 1.0, 0.4447], ["Ga", 0.1667, 0.1667, 0.4447], ["Ga", 0.3333, 0.5, 0.4447], ["Ga", 0.5, 0.8333, 0.4447], ["Ga", 0.5, 0.3333, 0.4447], ["Ga", 0.6667, 0.6667, 0.4447], ["Ga", 0.8333, 1.0, 0.4447], ["Ga", 0.6667, 0.1667, 0.4447], ["Ga", 0.8333, 0.5, 0.4447], ["Ga", 0.0, 0.8333, 0.4447], ["Ga", 1.0, 0.3333, 0.4447], ["N", 0.0, 0.5, 0.4306], ["N", 0.1667, 0.8333, 0.4306], ["N", 0.0, 0.0, 0.4306], ["N", 0.1667, 0.3333, 0.4306], ["N", 0.3333, 0.6667, 0.4306], ["N", 0.3333, 0.1667, 0.4306], ["N", 0.5, 0.5, 0.4306], ["N", 0.6667, 0.8333, 0.4306], ["N", 0.5, 0.0, 0.4306], ["N", 0.6667, 0.3333, 0.4306], ["N", 0.8333, 0.6667, 0.4306], ["N", 0.8333, 0.1667, 0.4306], ["Ga", 0.0, 0.5, 0.3877], ["Ga", 0.1667, 0.8333, 0.3877], ["Ga", 0.0, 0.0, 0.3877], ["Ga", 0.1667, 0.3333, 0.3877], ["Ga", 0.3333, 0.6667, 0.3877], ["Ga", 0.3333, 0.1667, 0.3877], ["Ga", 0.5, 0.5, 0.3877], ["Ga", 0.6667, 0.8333, 0.3877], ["Ga", 0.5, 0.0, 0.3877], ["Ga", 0.6667, 0.3333, 0.3877], ["Ga", 0.8333, 0.6667, 0.3877], ["Ga", 0.8333, 0.1667, 0.3877], ["N", 0.1667, 0.6667, 0.3736], ["N", 0.3333, 1.0, 0.3736], ["N", 0.1667, 0.1667, 0.3736], ["N", 0.3333, 0.5, 0.3736], ["N", 0.5, 0.8333, 0.3736], ["N", 0.5, 0.3333, 0.3736], ["N", 0.6667, 0.6667, 0.3736], ["N", 0.8333, 1.0, 0.3736], ["N", 0.6667, 0.1667, 0.3736], ["N", 0.8333, 0.5, 0.3736], ["N", 0.0, 0.8333, 0.3736], ["N", 1.0, 0.3333, 0.3736], ["H", 0.3333, 1.0, 0.3513], ["H", 0.1667, 0.1667, 0.3513], ["H", 0.3333, 0.5, 0.3513], ["H", 0.5, 0.8333, 0.3513], ["H", 0.6667, 0.6667, 0.3513], ["H", 0.6667, 0.1667, 0.3513], ["H", 0.8333, 0.5, 0.3513], ["H", 0.0, 0.8333, 0.3513], ["H", 1.0, 0.3333, 0.3513], ["Ga", 0.9974, 0.5059, 0.0004], ["Ga", 0.171, 0.838, 0.9994], ["Ga", 0.0037, 0.0031, 0.9985], ["Ga", 0.1684, 0.3314, 0.0012], ["Ga", 0.3277, 0.6646, 0.0008], ["Ga", 0.3326, 0.1679, 0.9995], ["Ga", 0.4997, 0.5037, 0.0012], ["Ga", 0.6689, 0.8379, 0.0015], ["Ga", 0.5026, 0.0023, 0.0022], ["Ga", 0.6673, 0.3342, 0.9994], ["Ga", 0.8309, 0.6679, 0.0018], ["Ga", 0.8305, 0.1659, 0.9977], ["N", 0.1659, 0.67, 0.0145], ["N", 0.3352, 0.002, 0.0146], ["N", 0.1674, 0.1667, 0.0151], ["N", 0.3318, 0.5014, 0.015], ["N", 0.4975, 0.8312, 0.0138], ["N", 0.4996, 0.336, 0.0133], ["N", 0.6658, 0.6704, 0.0152], ["N", 0.837, 0.0033, 0.0137], ["N", 0.6683, 0.1683, 0.0145], ["N", 0.8325, 0.5026, 0.0155], ["N", 0.0022, 0.8349, 0.0129], ["N", 0.9995, 0.3359, 0.0117], ["Ga", 0.1664, 0.6674, 0.0571], ["Ga", 0.3333, 0.0003, 0.0571], ["Ga", 0.1668, 0.1662, 0.0571], ["Ga", 0.3331, 0.5001, 0.0574], ["Ga", 0.4994, 0.8327, 0.057], ["Ga", 0.5, 0.3333, 0.0564], ["Ga", 0.6665, 0.6671, 0.0575], ["Ga", 0.8348, 0.0012, 0.0565], ["Ga", 0.6676, 0.1675, 0.0569], ["Ga", 0.833, 0.5001, 0.0574], ["Ga", 0.0008, 0.8341, 0.0563], ["Ga", 0.9994, 0.3333, 0.056], ["N", 0.0, 0.5, 0.071], ["N", 0.1667, 0.8333, 0.071], ["N", 0.0, 0.0, 0.071], ["N", 0.1667, 0.3333, 0.071], ["N", 0.3333, 0.6667, 0.071], ["N", 0.3333, 0.1667, 0.071], ["N", 0.5, 0.5, 0.071], ["N", 0.6667, 0.8333, 0.071], ["N", 0.5, 0.0, 0.071], ["N", 0.6667, 0.3333, 0.071], ["N", 0.8333, 0.6667, 0.071], ["N", 0.8333, 0.1667, 0.071], ["Ga", 0.0, 0.5, 0.114], ["Ga", 0.1667, 0.8333, 0.114], ["Ga", 0.0, 0.0, 0.114], ["Ga", 0.1667, 0.3333, 0.114], ["Ga", 0.3333, 0.6667, 0.114], ["Ga", 0.3333, 0.1667, 0.114], ["Ga", 0.5, 0.5, 0.114], ["Ga", 0.6667, 0.8333, 0.114], ["Ga", 0.5, 0.0, 0.114], ["Ga", 0.6667, 0.3333, 0.114], ["Ga", 0.8333, 0.6667, 0.114], ["Ga", 0.8333, 0.1667, 0.114], ["N", 0.1667, 0.6667, 0.128], ["N", 0.3333, 1.0, 0.128], ["N", 0.1667, 0.1667, 0.128], ["N", 0.3333, 0.5, 0.128], ["N", 0.5, 0.8333, 0.128], ["N", 0.5, 0.3333, 0.128], ["N", 0.6667, 0.6667, 0.128], ["N", 0.8333, 1.0, 0.128], ["N", 0.6667, 0.1667, 0.128], ["N", 0.8333, 0.5, 0.128], ["N", 0.0, 0.8333, 0.128], ["N", 1.0, 0.3333, 0.128], ["Ga", 0.1667, 0.6667, 0.171], ["Ga", 0.3333, 1.0, 0.171], ["Ga", 0.1667, 0.1667, 0.171], ["Ga", 0.3333, 0.5, 0.171], ["Ga", 0.5, 0.8333, 0.171], ["Ga", 0.5, 0.3333, 0.171], ["Ga", 0.6667, 0.6667, 0.171], ["Ga", 0.8333, 1.0, 0.171], ["Ga", 0.6667, 0.1667, 0.171], ["Ga", 0.8333, 0.5, 0.171], ["Ga", 0.0, 0.8333, 0.171], ["Ga", 1.0, 0.3333, 0.171], ["N", 0.0, 0.5, 0.185], ["N", 0.1667, 0.8333, 0.185], ["N", 0.0, 0.0, 0.185], ["N", 0.1667, 0.3333, 0.185], ["N", 0.3333, 0.6667, 0.185], ["N", 0.3333, 0.1667, 0.185], ["N", 0.5, 0.5, 0.185], ["N", 0.6667, 0.8333, 0.185], ["N", 0.5, 0.0, 0.185], ["N", 0.6667, 0.3333, 0.185], ["N", 0.8333, 0.6667, 0.185], ["N", 0.8333, 0.1667, 0.185], ["Ga", 0.0, 0.5, 0.2279], ["Ga", 0.1667, 0.8333, 0.2279], ["Ga", 0.0, 0.0, 0.2279], ["Ga", 0.1667, 0.3333, 0.2279], ["Ga", 0.3333, 0.6667, 0.2279], ["Ga", 0.3333, 0.1667, 0.2279], ["Ga", 0.5, 0.5, 0.2279], ["Ga", 0.6667, 0.8333, 0.2279], ["Ga", 0.5, 0.0, 0.2279], ["Ga", 0.6667, 0.3333, 0.2279], ["Ga", 0.8333, 0.6667, 0.2279], ["Ga", 0.8333, 0.1667, 0.2279], ["N", 0.1667, 0.6667, 0.242], ["N", 0.3333, 1.0, 0.242], ["N", 0.1667, 0.1667, 0.242], ["N", 0.3333, 0.5, 0.242], ["N", 0.5, 0.8333, 0.242], ["N", 0.5, 0.3333, 0.242], ["N", 0.6667, 0.6667, 0.242], ["N", 0.8333, 1.0, 0.242], ["N", 0.6667, 0.1667, 0.242], ["N", 0.8333, 0.5, 0.242], ["N", 0.0, 0.8333, 0.242], ["N", 1.0, 0.3333, 0.242], ["H", 0.3333, 1.0, 0.2644], ["H", 0.1667, 0.1667, 0.2644], ["H", 0.3333, 0.5, 0.2644], ["H", 0.5, 0.8333, 0.2644], ["H", 0.6667, 0.6667, 0.2644], ["H", 0.6667, 0.1667, 0.2644], ["H", 0.8333, 0.5, 0.2644], ["H", 0.0, 0.8333, 0.2644], ["H", 1.0, 0.3333, 0.2644], ["O", 0.1169, 0.5406, 0.7035], ["O", 0.5574, 0.9344, 0.8619], ["O", 0.846, 0.1908, 0.8498], ["Ti", 0.7976, 0.6854, 0.8246], ["O", 0.1472, 0.3661, 0.862], ["O", 0.7234, 0.0676, 0.9062], ["Ti", 0.357, 0.3527, 0.6736], ["Al", 0.8789, 0.2003, 0.924], ["O", 0.5113, 0.5267, 0.7059], ["Ti", 0.9896, 0.3523, 0.6839], ["Ti", 0.194, 0.852, 0.7754], ["O", 0.9944, 0.5603, 0.961], ["Al", 0.6604, 0.6792, 0.9457], ["Al", 0.4718, 0.8277, 0.6688], ["O", 0.275, 0.6187, 0.9602], ["O", 0.6696, 0.9804, 0.795], ["O", 0.9592, 0.5324, 0.8529], ["Al", 0.4748, 0.5662, 0.8025], ["Ti", 0.9233, 0.8631, 0.7393], ["Ti", 0.3799, 0.4213, 0.7418], ["O", 0.6376, 0.2943, 0.6558], ["O", 0.1011, 0.8458, 0.8625], ["O", 0.8169, 0.7558, 0.7043], ["Al", 0.3588, 0.0119, 0.9454], ["O", 0.355, 0.0838, 0.853], ["Ti", 0.9753, 0.5125, 0.8071], ["O", 0.3098, 0.7709, 0.8589], ["O", 0.0043, 0.0615, 0.7486], ["O", 0.6075, 0.7805, 0.6618], ["O", 0.4673, 0.6201, 0.8658], ["O", 0.8455, 0.2101, 0.6568], ["Ti", 0.7538, 0.1577, 0.8121], ["O", 0.2171, 0.8428, 0.9586], ["Al", 0.1077, 0.1428, 0.717], ["O", 0.6787, 0.3658, 0.746], ["O", 0.5422, 0.0934, 0.7057], ["O", 0.421, 0.0594, 0.9101], ["O", 0.2793, 0.5004, 0.7433], ["O", 0.2739, 0.2721, 0.7685], ["O", 0.0421, 0.5052, 0.6539], ["O", 0.4825, 0.8151, 0.9153], ["O", 0.3406, 0.2044, 0.6556], ["O", 0.7898, 0.6469, 0.9618], ["O", 0.2144, 0.3327, 0.9617], ["O", 0.6676, 0.8356, 0.9601], ["Ti", 0.4201, 0.9639, 0.8392], ["Ti", 0.4044, 0.9344, 0.7277], ["Al", 0.0328, 0.2581, 0.8338], ["O", 0.7792, 0.315, 0.7916], ["O", 0.9268, 0.146, 0.8022], ["O", 0.1028, 0.6933, 0.8049], ["Ti", 0.8431, 0.0358, 0.7703], ["O", 0.7487, 0.6033, 0.8593], ["Al", 0.1792, 0.6643, 0.6738], ["O", 0.2613, 0.1785, 0.9023], ["O", 0.216, 0.3642, 0.6559], ["O", 0.9062, 0.3561, 0.909], ["O", 0.0233, 0.1832, 0.9173], ["O", 0.8087, 0.6734, 0.6555], ["O", 0.5277, 0.4951, 0.7704], ["O", 0.5208, 0.4987, 0.6529], ["Al", 0.6044, 0.5779, 0.8796], ["Ti", 0.3183, 0.4245, 0.8729], ["O", 0.6544, 0.6836, 0.9094], ["O", 0.4186, 0.6762, 0.7922], ["Ti", 0.4212, 0.1918, 0.8866], ["O", 0.8009, 0.5481, 0.8003], ["O", 0.8031, 0.1331, 0.9585], ["O", 0.3433, 0.81, 0.6946], ["O", 0.7798, 0.8493, 0.7605], ["Al", 0.4961, 0.8481, 0.7839], ["O", 0.0406, 0.0222, 0.9595], ["Ti", 0.3098, 0.236, 0.8043], ["O", 0.14, 0.1638, 0.8329], ["Ti", 0.826, 0.421, 0.8846], ["O", 0.653, 0.2587, 0.8802], ["O", 0.2074, 0.0071, 0.8028], ["O", 0.4905, 0.2645, 0.7996], ["Ti", 0.8237, 0.3264, 0.7479], ["O", 0.0493, 0.4087, 0.8139], ["O", 0.306, 0.4743, 0.9096], ["Al", 0.3284, 0.5006, 0.9462], ["O", 0.3867, 0.9054, 0.802], ["O", 0.2372, 0.7444, 0.7503], ["O", 0.6424, 0.6759, 0.8156], ["O", 0.065, 0.9672, 0.7057], ["O", 0.5991, 0.1231, 0.8327], ["Ti", 0.6466, 0.6453, 0.6804], ["O", 0.5014, 0.995, 0.961], ["Ti", 0.6138, 0.9487, 0.9369], ["Ti", 0.153, 0.1674, 0.9359], ["O", 0.1329, 0.6705, 0.9062], ["O", 0.0324, 0.2379, 0.7022], ["O", 0.0183, 0.802, 0.7597], ["O", 0.3124, 0.997, 0.7504], ["O", 0.3256, 0.6905, 0.6506], ["O", 0.806, 0.1539, 0.7492], ["Ti", 0.1048, 0.9794, 0.8353], ["O", 0.4955, 0.5483, 0.9614], ["O", 0.2873, 0.2733, 0.7115], ["O", 0.9307, 0.876, 0.8233], ["O", 0.4811, 0.3922, 0.8796], ["O", 0.113, 0.7839, 0.659], ["Ti", 0.6712, 0.1844, 0.6782], ["O", 0.3683, 0.4086, 0.8226], ["O", 0.5181, 0.8972, 0.7469], ["O", 0.3268, 0.1394, 0.9601], ["O", 0.995, 0.475, 0.7585], ["O", 0.6996, 0.3543, 0.961], ["O", 0.5582, 0.9981, 0.6536], ["Al", 0.1589, 0.672, 0.9435], ["Ti", 0.9764, 0.8362, 0.6753], ["Al", 0.454, 0.7671, 0.8773], ["O", 0.8054, 0.53, 0.9097], ["Al", 0.1635, 0.5678, 0.7413], ["O", 0.8299, 0.322, 0.704], ["Ti", 0.6382, 0.405, 0.7816], ["Al", 0.6825, 0.1142, 0.8706], ["O", 0.9794, 0.9647, 0.6531], ["Ti", 0.1199, 0.6979, 0.868], ["Al", 0.8218, 0.512, 0.9467]]}, "definitions": "The barrier for holes is the channel's valence edge less the insulator's, and that for electrons is the insulator's conduction edge less the channel's. By our own rule, the glass's valence edge passes over one filled level for every 20 anions, which in oxides usually puts it 0.2 to 0.7 eV under the highest, and with nitrogen can put it further. Its conduction edge passes over up to as many empty levels that are spread over fewer than ten atoms.", "run_times": ["r²SCAN and HSE06 on the channel's crystal (4 atoms): 11 s on 16 vCPUs (Intel Xeon).", "melt, quench and vibrations of the glass with PET-MAD, 6 runs (112 atoms): 2,667 to 2,996 s each on 4 vCPUs (AMD EPYC).", "r²SCAN relaxation of the glass in the DFT code, 6 runs (112 atoms): 187 to 575 s each on 16 vCPUs (AMD EPYC, Intel Xeon).", "levels of the glass in the DFT code, once with HSE06 and twice with dielectric-dependent PBE0, 6 runs (112 atoms): 313 to 1,207 s each on 16 vCPUs (AMD EPYC, Intel Xeon).", "melt and quench of the insulator on the channel with PET-MAD, 10 runs (289 atoms): 1,029 to 2,101 s each on 16 vCPUs (AMD EPYC, Intel Xeon).", "r²SCAN relaxation of the stack in the DFT code, 10 runs (379 atoms): 300 to 1,077 s each on 16 vCPUs (AMD EPYC, Intel Xeon)."]}